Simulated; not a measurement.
{"material": "amorphous Si₀.₇In₀.₃O₁.₈₅ on monolayer MoS₂", "family": "amorphous insulators on monolayer channels", "design": {"channel": "MoS2", "host": "Si", "guest": "In", "share": 0.3, "nitrogen": 0}, "what": "one cell of amorphous Si₀.₇In₀.₃O₁.₈₅", "formula": "In12O74Si28", "method": "Quenched from the melt with the learned potential PET-MAD, which also gave the vibrations, and relaxed with its cell in r²SCAN (our DFT code). The gap with vibrations is from one snapshot, so its difference from the gap at rest is noisy. A gap is at Γ. It passes over one filled level for every 20 anions, and up to as many empty ones that are spread over fewer than ten atoms. The optical permittivity is from r²SCAN in VASP.", "check_against_measurements": {"summary": "This method failed its check, against 20 barriers for holes by photoemission on MoS₂ and WS₂ of one or more layers. A change of insulator was 1.31 eV off (root mean square), where 0.5 was allowed and predicting no change gives 1.28. The values were 1.0 eV off, and the worst, one each of TiO₂ and ZnO, 2.5 eV. Three changes of channel on silica were 0.95 eV off, against 0.57. Six conduction edges by internal photoemission were from 0.4 eV too low to 1.4 eV too high. These figures are from before hydrogen was tethered to the anions in the melt. The channel's gap, which the barrier for electrons subtracts, is unchecked, as are the density, the permittivity and the bonds.", "properties": {}}, "caveats": ["By our own rule, a cell is partly crystallised if its cations' strongest Bragg peak is over half a perfect crystal's. Glassy ones have 0.15 to 0.4 of it, and some lie between.", "The hybrid's gaps of these glasses can miss those of real films by about 2 eV either way. Silica's is 9.9 eV against a measured 8.9 (Afanas'ev and Stesmans, 2000)."], "quench_ps": 13.8, "partly_crystallised": false, "density_g_cm3": 3.204, "optical_permittivity_zz": 2.514, "gap_ev": {"r2scan": 3.134, "hse06": 4.306, "dielectric_dependent_pbe0": 6.559, "dielectric_dependent_pbe0_with_vibrations": 6.322}, "cations": {"In": {"anions_around": 4.833, "median_bond_angstrom": 2.087}, "Si": {"anions_around": 4.0, "median_bond_angstrom": 1.622}}, "largest_force_left_ev_angstrom": 0.042, "structure_from_learned_potential": {"lattice_angstrom": [[12.033, 0.0, 0.0], [0.0, 12.033, 0.0], [0.0, 0.0, 12.033]], "sites_fractional": [["O", 0.4406, 0.9609, 0.2168], ["O", 0.26, 0.1679, 0.4931], ["O", 0.5869, 0.6825, 0.5296], ["O", 0.5691, 0.3063, 0.116], ["Si", 0.4943, 0.0089, 0.0958], ["Si", 0.012, 0.0612, 0.4766], ["In", 0.8933, 0.3715, 0.726], ["Si", 0.6913, 0.5362, 0.2479], ["O", 0.1993, 0.1926, 0.8968], ["O", 0.9648, 0.6181, 0.6716], ["O", 0.453, 0.1533, 0.3734], ["Si", 0.8793, 0.9081, 0.9909], ["O", 0.5009, 0.8585, 0.6201], ["O", 0.261, 0.6252, 0.0979], ["O", 0.8501, 0.1836, 0.0122], ["Si", 0.0165, 0.7072, 0.9816], ["In", 0.1214, 0.6176, 0.3765], ["O", 0.2454, 0.5843, 0.4868], ["O", 0.4046, 0.7842, 0.462], ["In", 0.0945, 0.4733, 0.136], ["O", 0.2047, 0.0385, 0.2131], ["Si", 0.1054, 0.1224, 0.2471], ["O", 0.9838, 0.6074, 0.0729], ["Si", 0.6112, 0.9346, 0.6701], ["O", 0.7322, 0.9254, 0.3277], ["O", 0.5895, 0.466, 0.9695], ["Si", 0.1964, 0.3507, 0.3542], ["O", 0.7165, 0.1983, 0.3394], ["O", 0.5958, 0.5566, 0.7337], ["O", 0.9956, 0.1872, 0.5183], ["O", 0.5999, 0.0805, 0.1409], ["O", 0.0603, 0.6563, 0.8671], ["O", 0.8121, 0.6829, 0.5182], ["Si", 0.9812, 0.3162, 0.4772], ["O", 0.245, 0.0884, 0.7035], ["O", 0.7165, 0.8951, 0.589], ["O", 0.1855, 0.5848, 0.7014], ["O", 0.9384, 0.9773, 0.8958], ["O", 0.2862, 0.8508, 0.1282], ["Si", 0.3122, 0.9772, 0.1601], ["Si", 0.9114, 0.6236, 0.1943], ["Si", 0.8484, 0.9405, 0.612], ["O", 0.4379, 0.2655, 0.5636], ["Si", 0.4017, 0.346, 0.6643], ["O", 0.6272, 0.9009, 0.7968], ["O", 0.5317, 0.9302, 0.9952], ["O", 0.6857, 0.1537, 0.8794], ["O", 0.6147, 0.7356, 0.94], ["Si", 0.0637, 0.5813, 0.7564], ["O", 0.9034, 0.9824, 0.4924], ["Si", 0.2903, 0.1721, 0.8026], ["Si", 0.2052, 0.7442, 0.1342], ["Si", 0.5332, 0.4314, 0.0843], ["O", 0.3347, 0.9777, 0.5345], ["O", 0.3651, 0.5814, 0.9045], ["O", 0.1573, 0.2376, 0.2893], ["O", 0.5227, 0.3449, 0.7353], ["Si", 0.6327, 0.432, 0.7086], ["In", 0.6799, 0.2077, 0.0428], ["O", 0.3805, 0.6686, 0.6463], ["Si", 0.3762, 0.2267, 0.4492], ["Si", 0.3108, 0.5286, 0.013], ["O", 0.9147, 0.3935, 0.5619], ["In", 0.7089, 0.5479, 0.4945], ["O", 0.3614, 0.4648, 0.6267], ["O", 0.1897, 0.4593, 0.2761], ["O", 0.0051, 0.3455, 0.0519], ["Si", 0.439, 0.9107, 0.4949], ["O", 0.9198, 0.9539, 0.11], ["O", 0.7351, 0.3811, 0.7779], ["O", 0.1043, 0.3676, 0.4533], ["Si", 0.9349, 0.71, 0.5746], ["In", 0.8859, 0.9094, 0.2628], ["O", 0.1184, 0.0105, 0.5408], ["O", 0.0335, 0.4547, 0.7938], ["In", 0.0994, 0.3258, 0.8975], ["O", 0.7279, 0.4271, 0.3277], ["O", 0.5774, 0.5135, 0.1857], ["O", 0.3056, 0.2948, 0.7411], ["O", 0.3686, 0.0542, 0.0619], ["Si", 0.2381, 0.0634, 0.5734], ["In", 0.6852, 0.7961, 0.4272], ["Si", 0.4683, 0.7262, 0.5678], ["In", 0.8595, 0.1146, 0.8443], ["In", 0.5576, 0.1684, 0.7745], ["Si", 0.928, 0.2451, 0.1012], ["O", 0.9098, 0.3084, 0.3642], ["O", 0.6568, 0.4175, 0.5763], ["O", 0.7932, 0.5644, 0.1656], ["O", 0.9165, 0.8285, 0.6408], ["In", 0.5978, 0.0763, 0.3236], ["O", 0.0136, 0.1574, 0.1565], ["O", 0.3239, 0.3374, 0.3917], ["Si", 0.7881, 0.3036, 0.3075], ["O", 0.9893, 0.5424, 0.2697], ["O", 0.5764, 0.0592, 0.6472], ["O", 0.0276, 0.7144, 0.4817], ["O", 0.3983, 0.4511, 0.0816], ["O", 0.7434, 0.9151, 0.9827], ["In", 0.5336, 0.6009, 0.8849], ["O", 0.1532, 0.7295, 0.2543], ["O", 0.1953, 0.4539, 0.9935], ["O", 0.0292, 0.0524, 0.3399], ["O", 0.6789, 0.6317, 0.3428], ["Si", 0.6308, 0.865, 0.9295], ["O", 0.8261, 0.2982, 0.1762], ["O", 0.5479, 0.9443, 0.4292], ["Si", 0.2848, 0.5748, 0.6113], ["O", 0.9042, 0.7757, 0.971], ["O", 0.8947, 0.7423, 0.2467], ["O", 0.9652, 0.2452, 0.8108], ["O", 0.1138, 0.7763, 0.0394], ["O", 0.8342, 0.0437, 0.69], ["O", 0.4106, 0.1324, 0.8425]]}, "structure_after_r2scan": {"lattice_angstrom": [[11.557, -0.004, 0.396], [-0.004, 12.25, -0.518], [0.396, -0.518, 12.292]], "sites_fractional": [["O", 0.4442, 0.9588, 0.2064], ["O", 0.2689, 0.1512, 0.4886], ["O", 0.5952, 0.6917, 0.5476], ["O", 0.5756, 0.3135, 0.0818], ["Si", 0.506, 0.005, 0.0901], ["Si", 0.9945, 0.0994, 0.4943], ["In", 0.8946, 0.3484, 0.7135], ["Si", 0.6804, 0.491, 0.2708], ["O", 0.1918, 0.2071, 0.9017], ["O", 0.962, 0.6457, 0.6881], ["O", 0.4572, 0.1917, 0.3542], ["Si", 0.8853, 0.9102, 0.9722], ["O", 0.4839, 0.8765, 0.6127], ["O", 0.2879, 0.6417, 0.0806], ["O", 0.8822, 0.1738, 0.0059], ["Si", 0.0031, 0.6924, 0.9977], ["In", 0.1582, 0.6303, 0.3745], ["O", 0.2625, 0.5781, 0.4877], ["O", 0.4117, 0.7803, 0.4579], ["In", 0.1231, 0.4518, 0.1476], ["O", 0.2151, 0.048, 0.2301], ["Si", 0.1165, 0.1403, 0.2609], ["O", 0.9398, 0.5942, 0.0606], ["Si", 0.6005, 0.9486, 0.6603], ["O", 0.6951, 0.8828, 0.3305], ["O", 0.6208, 0.4928, 0.9797], ["Si", 0.1971, 0.3649, 0.3639], ["O", 0.7274, 0.1577, 0.3448], ["O", 0.6602, 0.5266, 0.7255], ["O", 0.9536, 0.2256, 0.5408], ["O", 0.6097, 0.0792, 0.1391], ["O", 0.0624, 0.6516, 0.8802], ["O", 0.8258, 0.6746, 0.5245], ["Si", 0.9521, 0.3413, 0.4796], ["O", 0.2596, 0.104, 0.7035], ["O", 0.7125, 0.9009, 0.5789], ["O", 0.1796, 0.587, 0.699], ["O", 0.9749, 0.9726, 0.8973], ["O", 0.2709, 0.8629, 0.1099], ["Si", 0.314, 0.9806, 0.1561], ["Si", 0.902, 0.597, 0.1922], ["Si", 0.8449, 0.9498, 0.6024], ["O", 0.4298, 0.2671, 0.5714], ["Si", 0.3912, 0.3555, 0.6713], ["O", 0.6019, 0.9103, 0.7811], ["O", 0.5479, 0.915, 0.9952], ["O", 0.7026, 0.1449, 0.8895], ["O", 0.6339, 0.7361, 0.887], ["Si", 0.0533, 0.5873, 0.7605], ["O", 0.8948, 0.0064, 0.492], ["Si", 0.2922, 0.1915, 0.8056], ["Si", 0.215, 0.7463, 0.1385], ["Si", 0.5465, 0.4406, 0.0774], ["O", 0.2844, 0.9511, 0.5414], ["O", 0.387, 0.5641, 0.8855], ["O", 0.172, 0.2616, 0.2756], ["O", 0.5089, 0.3607, 0.7413], ["Si", 0.6338, 0.3989, 0.6846], ["In", 0.6992, 0.2005, 0.0507], ["O", 0.3786, 0.6803, 0.6458], ["Si", 0.3744, 0.2342, 0.455], ["Si", 0.3254, 0.5337, 0.9987], ["O", 0.8878, 0.4276, 0.5704], ["In", 0.7121, 0.5466, 0.5431], ["O", 0.3652, 0.4726, 0.6332], ["O", 0.2105, 0.4679, 0.2889], ["O", 0.0215, 0.3341, 0.0691], ["Si", 0.4114, 0.9117, 0.4974], ["O", 0.8719, 0.9642, 0.0996], ["O", 0.719, 0.3114, 0.732], ["O", 0.0825, 0.3813, 0.4486], ["Si", 0.9463, 0.716, 0.5815], ["In", 0.8177, 0.868, 0.2092], ["O", 0.0883, 0.0614, 0.5746], ["O", 0.0161, 0.4616, 0.7867], ["In", 0.0958, 0.3434, 0.8912], ["O", 0.6775, 0.3698, 0.3147], ["O", 0.5748, 0.507, 0.1955], ["O", 0.2857, 0.3133, 0.7498], ["O", 0.3786, 0.0509, 0.0613], ["Si", 0.2274, 0.0707, 0.5809], ["In", 0.7147, 0.7508, 0.4183], ["Si", 0.4677, 0.7393, 0.5667], ["In", 0.887, 0.1024, 0.8437], ["In", 0.5853, 0.1839, 0.7853], ["Si", 0.9474, 0.2277, 0.1065], ["O", 0.8852, 0.3204, 0.3707], ["O", 0.6388, 0.3982, 0.5542], ["O", 0.8038, 0.5044, 0.201], ["O", 0.9213, 0.8442, 0.623], ["In", 0.5778, 0.0715, 0.3226], ["O", 0.0275, 0.1471, 0.1664], ["O", 0.309, 0.345, 0.4268], ["Si", 0.772, 0.273, 0.3108], ["O", 0.0188, 0.562, 0.2477], ["O", 0.5777, 0.0738, 0.6524], ["O", 0.0491, 0.7055, 0.491], ["O", 0.4068, 0.459, 0.0659], ["O", 0.7601, 0.9171, 0.9208], ["In", 0.5634, 0.5881, 0.8696], ["O", 0.2018, 0.7407, 0.2671], ["O", 0.199, 0.4654, 0.9909], ["O", 0.0449, 0.1085, 0.3702], ["O", 0.6809, 0.5802, 0.3763], ["Si", 0.6363, 0.8648, 0.8946], ["O", 0.8261, 0.2606, 0.1822], ["O", 0.4962, 0.9877, 0.4387], ["Si", 0.2896, 0.5786, 0.6116], ["O", 0.9036, 0.7801, 0.9841], ["O", 0.8527, 0.714, 0.2505], ["O", 0.9716, 0.2481, 0.8062], ["O", 0.0921, 0.7465, 0.0811], ["O", 0.8323, 0.0439, 0.6975], ["O", 0.4187, 0.1706, 0.8423]]}, "run_times": ["r²SCAN and HSE06 on the channel in our DFT code, 2 runs (3 to 12 atoms): 8 to 30 s each on 16 vCPUs (AMD EPYC, Intel Xeon).", "melt, quench and vibrations of the glass with PET-MAD, 6 runs (114 atoms): 982 to 2,433 s each on 4 vCPUs (AMD EPYC, Intel Xeon).", "r²SCAN relaxation of the glass in our DFT code, 6 runs (114 atoms): 169 to 871 s each on 16 vCPUs (AMD EPYC).", "levels of the glass in our DFT code, once with HSE06 and twice with dielectric-dependent PBE0, 6 runs (114 atoms): 224 to 429 s each on 16 vCPUs (AMD EPYC, Intel Xeon).", "melt and quench of the film with PET-MAD, 16 runs (143 atoms): 878 to 2,647 s each on 4 vCPUs (AMD EPYC, Intel Xeon).", "relaxation of the sheet on the film with PET-MAD and D3, 16 runs (179 atoms): 324 to 629 s each on 4 vCPUs (AMD EPYC).", "r²SCAN+rVV10 relaxation of the stack in our DFT code, 16 runs (179 atoms): 56 to 141 s each on 16 vCPUs (AMD EPYC, Intel Xeon)."]}